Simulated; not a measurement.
{"formula": "Mg2Ag2Au5", "space_group": "P-1", "property": "Bader charges", "method": {"name": "r²SCAN, with Bader's analysis of the density", "program": "our DFT code", "known_error": "In our tests on over 100 crystals, our DFT code's and VASP's mean charges of an element differed by 0.01 e in the median, and by about 0.3 e at most, in perchlorates, where our DFT code's match a calculation with all the electrons."}, "notes": ["Sites are numbered by element in the order of the structure's list, and are given only where an element's atoms differ by 0.05 e or more.", "A Bader charge is not an oxidation state: in a salt it's usually smaller, and in an alloy it also counts how the atoms share the space.", "Our own script averages the atoms' charges, and gives any maximum of the density on a bond between two like atoms of a non-metal or metalloid to those atoms.", "Electrons between the atoms, as in an electride, count as an atom's unless the density has a maximum there.", "The values leave out spin–orbit coupling."], "values": {"mean_charges_e": {"Mg": 1.62, "Ag": -0.08, "Au": -0.62}, "charges_of_unlike_sites_e": {"Au1": -0.67, "Au2": -0.61, "Au3": -0.6}, "mean_basin_volumes_Å3": {"Mg": 5.8, "Ag": 17.8, "Au": 21.9}}, "structure": {"cell": {"a": 4.996, "b": 5.064, "c": 6.528, "alpha": 74.79, "beta": 82.95, "gamma": 80.38}, "sites": [["Mg", "2i", 0.1269, 0.5558, 0.7682], ["Ag", "2i", 0.2274, 0.1065, 0.5567], ["Au", "1a", 0, 0, 0], ["Au", "2i", 0.3209, 0.6634, 0.338], ["Au", "2i", 0.424, 0.2317, 0.1098]], "relaxed_in": "r²SCAN", "starting_structure": "a calculated one from the Alexandria database"}, "ground_state": {"method": "r²SCAN", "program": "our DFT code", "energy_above_hull_meV_per_atom": 44, "magnetic_order": "none"}, "run_times": {"this_property": ["Our DFT code, r²SCAN single point with Bader charges (9 atoms, 600 k-points): 18 s on 16 vCPUs (AMD EPYC)."]}}